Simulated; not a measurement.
{"subject": "a clean grain boundary", "material": "Cu (fcc)", "boundary": "Σ3 (33-1)/(1 1 13)[1-10] asymmetric tilt boundary", "method": "Plane-wave PAW DFT in our DFT code, at 0 K, without vibrations or spin–orbit coupling. The cell is a periodic bicrystal of 103 atoms, with two equivalent boundaries about 14 Å apart. r²SCAN relaxed its atoms (to 0.01 eV/Å, from a shaken start in place of the program's test for saddles) and its third vector, with the other two held at r²SCAN's bulk lattice. The boundary's energy is the bicrystal's excess over the perfect crystal, on the same k-points in the plane. The work of separation is the energy to part one boundary into two faces in the same repeat, so it has no plastic work and no larger reconstruction. The faces are as the cut leaves them, and may keep part of the boundary. r²SCAN relaxed the faces on a coarser mesh, and their energy is on the bicrystal's. The values in PBEsol and RPBE are single points on r²SCAN's structures, scaled evenly to each method's own bulk volume. The bicrystal's mesh has 88 k-points, a Gaussian smearing of 0.15 eV is extrapolated to none, and the smooth cutoff's middle is 450 eV in r²SCAN, 450 eV in PBEsol and 450 eV in RPBE. The search for lower electronic states was on for these energies.", "search": "Potentials only proposed the structures. 4,078 trials, many with annealing, varied the grains' slide and the boundary's number of atoms, in repeats of up to 2 coincidence cells. Most ran on the learned potential NEP89, and the learned potential PET-MAD ranked the best. The first two searches, which were independent, ended on the same energy. r²SCAN relaxed 3 candidates, and this is the lowest that ended soundly, or the simplest within 0.003 J/m² plus 0.7% of it. The cut is the weakest that the potential found among 83 flat and wavy ones, with the two weakest compared in r²SCAN.", "lab_check": "This sort missed its lab check, of clean boundaries in metals. The median of three of our higher-energy boundaries stood for a polycrystal. The energies were measured hot, and ours are at 0 K. Works of separation are unchecked.", "our_tests": "These are of samples from all our crystals. Of 62 boundaries searched again, about three times as long and from other seeds, 4 fell by 3 to 5% in energy and no other by over 1%. In 30, grains 1.7 times as thick changed the energy by 1.3% on average (at most 6.5%), and the excess volume by 0.03 Å (10% of its mean). Relaxing 13 again, with no symmetry and the program's own tolerances and test for saddles, left 12 within 0.5%, while one grain of the other transformed. On six, VASP's r²SCAN was within 3% of our DFT code's in the work of separation, and in the energy within 4%, or 0.003 J/m² for a twin of 0.02.", "geometry": {"disorientation_deg": 60.0, "lower_grain's_directions": {"x": "[1-10]", "y": "[-1-1-6]"}, "r²SCAN_lattice_constants_A": [3.576, 3.576, 3.576], "in_series": ["the misorientation of the (111) twin, on other planes through [1-10], at 48.5° (the plane's inclination to (111))"]}, "boundary_energy_J_m2": {"r²SCAN": 0.575, "PBEsol": 0.594, "RPBE": 0.467}, "work_of_separation_J_m2": {"r²SCAN": 3.09, "PBEsol": 3.26, "RPBE": 2.18}, "agreement": "The methods agree on the sign of the boundary's energy, and span 22% of r²SCAN's value. The methods agree on the sign of the work of separation, and span 35% of r²SCAN's value.", "r²SCAN_form": {"about": "A bond joins atoms within 3.05 Å. An atom is disturbed if its nearest shells, of twelve or more atoms, lie, as a root mean square, over a tenth of the shortest bond from their places in either grain. A hole's radius is the distance from its middle to the nearest nucleus. Counts are for one boundary.", "excess_volume_A3_per_A2": 0.12, "repeat_in_coincidence_cells": 1, "repeat's_area_A2": 41.8, "the_boundary's_plane_is": "no mirror or glide plane", "disturbed_atoms_per_nm2": 38.3, "net_bonds_missing_per_nm2": 9.6, "bonds_cut_in_separation_per_nm2": 62.2, "shortest_distances_A": {"bicrystal": {"Cu–Cu": 2.39}, "bulk": {"Cu–Cu": 2.53}}, "roomiest_hole's_radius_A": {"bicrystal": 1.92, "bulk": 1.79}}, "r²SCAN_sites": {"about": "The 12 most disturbed of the boundary's unlike sites, and then the bulk's.", "columns": ["element", "height_over_the_boundary_A", "in_each_repeat", "bonds", "shortest_bond_A", "mean_bond_A", "voronoi_volume_A3", "bader_charge_e"], "rows": [["Cu", -0.56, 1, 11, 2.42, 2.53, 11.7, -0.02], ["Cu", 1.78, 1, 12, 2.45, 2.51, 11.2, -0.02], ["Cu", 1.13, 1, 11, 2.44, 2.51, 11.7, 0.0], ["Cu", -1.18, 1, 11, 2.39, 2.52, 11.8, 0.0], ["Cu", 2.95, 1, 11, 2.44, 2.52, 11.8, 0.0], ["Cu", 0.81, 1, 12, 2.48, 2.6, 12.3, 0.02], ["Cu", -2.94, 1, 11, 2.39, 2.52, 11.7, 0.0], ["Cu", 3.43, 1, 11, 2.45, 2.48, 11.3, -0.01], ["Cu", 0.14, 1, 12, 2.43, 2.52, 11.2, -0.01], ["Cu", -1.71, 1, 12, 2.44, 2.6, 12.3, 0.03], ["Cu", -3.38, 1, 13, 2.53, 2.63, 12.4, 0.02], ["Cu", -1.46, 1, 11, 2.43, 2.48, 11.1, -0.02], ["Cu", "bulk", null, 12, 2.53, 2.53, 11.4, 0.0]]}, "r²SCAN_other_forms": [{"repeat_in_coincidence_cells": 1, "boundary_energy_J_m2": 0.576, "excess_volume_A3_per_A2": 0.11}, {"repeat_in_coincidence_cells": 1, "boundary_energy_J_m2": 0.578, "excess_volume_A3_per_A2": 0.13}], "r²SCAN_structure": {"about": "The relaxed bicrystal, in Cartesian Å. One boundary lies at z = 14.20, and the other at about 1.", "cell": [[2.528, 0.0, 0.0], [1.264, 16.531, 0.0], [0.0, -5.39, 28.41]], "atoms": ["Cu 1.90 0.77 0.14", "Cu 3.16 14.10 0.15", "Cu 3.16 11.64 0.58", "Cu 0.63 6.40 0.80", "Cu 3.16 9.20 0.90", "Cu 1.90 15.65 1.50", "Cu 1.90 4.28 1.52", "Cu 1.90 13.17 2.13", "Cu 0.63 2.14 2.13", "Cu 1.90 7.71 2.41", "Cu 1.90 10.78 2.66", "Cu 1.90 0.32 3.19", "Cu 0.63 5.66 3.19", "Cu 1.90 14.79 3.88", "Cu 1.90 3.59 3.90", "Cu 3.16 9.10 3.95", "Cu 3.16 12.56 4.32", "Cu 0.63 1.67 4.81", "Cu 1.90 7.08 4.82", "Cu 1.90 10.64 5.40", "Cu 1.90 -0.38 5.57", "Cu 0.63 5.03 5.60", "Cu 1.90 14.00 6.18", "Cu 3.16 8.57 6.37", "Cu 1.90 3.08 6.47", "Cu 3.16 12.03 7.02", "Cu 1.90 6.49 7.23", "Cu 0.63 1.06 7.24", "Cu 1.90 -1.06 7.90", "Cu 1.90 10.04 7.92", "Cu 0.63 4.50 8.13", "Cu 1.90 13.45 8.68", "Cu 3.16 7.96 8.78", "Cu 1.90 2.53 8.96", "Cu 3.16 11.50 9.55", "Cu 0.63 0.38 9.57", "Cu 1.90 5.89 9.75", "Cu 1.90 9.45 10.33", "Cu 1.90 -1.67 10.34", "Cu 0.63 3.97 10.83", "Cu 3.16 7.43 11.20", "Cu 1.90 12.94 11.24", "Cu 1.90 1.75 11.27", "Cu 3.16 10.87 11.96", "Cu 0.63 -0.32 11.96", "Cu 1.90 5.75 12.49", "Cu 1.90 8.82 12.74", "Cu 1.90 -2.14 13.02", "Cu 1.90 3.36 13.02", "Cu 1.90 12.25 13.62", "Cu 1.90 0.88 13.65", "Cu 3.16 7.33 14.25", "Cu 3.16 10.14 14.35", "Cu 0.63 4.89 14.57", "Cu 0.63 2.43 15.00", "Cu 0.63 -0.77 15.01", "Cu 3.16 13.57 15.33", "Cu 1.90 11.44 15.98", "Cu 1.90 8.78 16.00", "Cu 1.90 6.31 16.24", "Cu 1.90 3.83 16.55", "Cu 1.90 1.07 16.63", "Cu 1.90 -1.34 17.16", "Cu 3.16 12.75 17.63", "Cu 3.16 10.18 17.73", "Cu 3.16 7.70 17.93", "Cu 3.16 5.22 18.18", "Cu 0.63 2.64 18.34", "Cu 0.63 0.18 18.70", "Cu 0.63 -2.31 19.14", "Cu 1.90 11.60 19.42", "Cu 1.90 9.10 19.63", "Cu 1.90 6.63 19.86", "Cu 1.90 4.12 20.06", "Cu 1.90 1.65 20.33", "Cu 1.90 -0.84 20.68", "Cu 1.90 -3.44 21.00", "Cu 3.16 10.53 21.30", "Cu 3.16 8.05 21.56", "Cu 3.16 5.57 21.78", "Cu 0.63 3.09 22.00", "Cu 0.63 0.61 22.26", "Cu 0.63 -1.95 22.56", "Cu 1.90 11.99 22.88", "Cu 1.90 9.49 23.23", "Cu 1.90 7.02 23.50", "Cu 1.90 4.51 23.70", "Cu 1.90 2.04 23.93", "Cu 1.90 -0.46 24.13", "Cu 1.90 -3.08 24.42", "Cu 3.16 10.96 24.85", "Cu 3.16 8.51 25.21", "Cu 3.16 5.92 25.38", "Cu 3.16 3.44 25.63", "Cu 0.63 0.96 25.83", "Cu 0.63 -1.61 25.93", "Cu 0.63 -4.05 26.40", "Cu 1.90 10.07 26.92", "Cu 1.90 7.31 27.01", "Cu 1.90 4.83 27.32", "Cu 1.90 2.36 27.56", "Cu 1.90 -0.30 27.58", "Cu 0.63 -2.43 28.23"]}, "run_times": ["search for the boundary's low forms, on the learned potential NEP89 (in LAMMPS) and the learned potential PET-MAD, 4 runs: 1,117 to 1,552 s each on 16 vCPUs (AMD EPYC).", "r²SCAN relaxation of the bulk, in our DFT code (1 atoms): 13 s on 16 vCPUs (AMD EPYC).", "r²SCAN relaxation of one form of the boundary, with single points of it and of the perfect crystal, in our DFT code, 3 runs (102 to 103 atoms): 486 to 637 s each on 16 vCPUs (AMD EPYC, Intel Xeon).", "r²SCAN single points of the bicrystal and the perfect crystal, in our DFT code, 3 runs (102 to 103 atoms): 1,935 to 3,515 s each on 32 vCPUs (AMD EPYC, Intel Xeon).", "search for the weakest cut, on the learned potential PET-MAD (103 atoms): 65 s on 16 vCPUs (Intel Xeon).", "r²SCAN relaxation and single point of the cleaved cell, in our DFT code, 2 runs (103 atoms): 1,502 to 1,531 s each on 32 vCPUs (AMD EPYC).", "PBEsol relaxation of the bulk, in our DFT code (1 atoms): 12 s on 16 vCPUs (AMD EPYC).", "PBEsol single points of the bicrystal and the perfect crystal, in our DFT code (103 atoms): 2,184 s on 16 vCPUs (AMD EPYC).", "PBEsol single point of the cleaved cell, in our DFT code (103 atoms): 993 s on 32 vCPUs (AMD EPYC).", "RPBE relaxation of the bulk, in our DFT code (1 atoms): 13 s on 16 vCPUs (AMD EPYC).", "RPBE single points of the bicrystal and the perfect crystal, in our DFT code (51 atoms): 2,222 s on 16 vCPUs (AMD EPYC).", "RPBE single point of the cleaved cell, in our DFT code (103 atoms): 921 s on 32 vCPUs (Intel Xeon)."]}